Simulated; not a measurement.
{"material": "amorphous La₇₂Al₂₈ oxide", "nominal_atomic_percent": {"Al": 11.2, "La": 28.8, "O": 60.0}, "how_its_cells_were_made": "The learned potential PET-MAD-S 1.6 cooled 6 melts of about 100 atoms (starting temperature 3600 to 4100 K) at 79 to 91 K/ps, with its pressure corrected to DFT's, to 45% of their starting temperature, and then to 300 K in a few ps. VASP, in r²SCAN+rVV10 without spin, then relaxed each glass's atoms and volume at 0 K. Springs kept the hot anions from pairing. So fast a quench leaves more disorder than a real glass has, and the composition may really crystallise or unmix.", "cell": "Number 5 of 6. One cell's values scatter about the glass's.", "atoms_in_the_cell": {"Al": 11, "La": 29, "O": 60}, "structure": {"method": "A learned potential's quench, last relaxed in r²SCAN+rVV10 by our DFT code.", "cubic_cell_side_angstrom": 11.609, "positions_angstrom": {"Al": [[2.63, 7.19, 0.56], [9.82, 6.12, 8.12], [8.64, 9.25, 3.6], [2.75, 5.48, 8.44], [7.76, 6.89, 1.98], [5.76, 7.57, 11.46], [1.78, 8.08, 3.56], [11.2, 10.53, 3.36], [10.41, 10.74, 10.12], [1.57, 3.1, 7.68], [1.94, 5.32, 5.45]], "La": [[7.38, 0.22, 5.31], [7.55, 9.75, 8.72], [2.38, 11.58, 3.19], [7.33, 1.82, 10.67], [10.53, 1.35, 0.91], [4.87, 1.77, 8.52], [1.81, 11.61, 7.31], [5.49, 1.57, 1.86], [1.82, 4.1, 2.56], [8.03, 10.44, 0.77], [4.52, 10.48, 10.86], [3.62, 8.77, 6.32], [4.92, 9.15, 2.86], [7.2, 7.68, 5.72], [2.08, 1.32, 11.0], [0.34, 4.71, 10.95], [5.32, 5.38, 3.75], [0.63, 7.97, 9.1], [4.15, 2.3, 5.08], [10.65, 9.41, 6.39], [10.62, 6.06, 4.43], [10.81, 7.72, 1.02], [4.62, 4.34, 11.44], [10.28, 2.15, 8.66], [8.28, 5.07, 10.44], [7.79, 3.64, 6.46], [8.35, 3.79, 2.52], [11.05, 2.25, 4.83], [5.66, 6.11, 8.19]], "O": [[6.7, 8.92, 10.85], [4.74, 2.01, 11.0], [0.0, 0.41, 10.09], [3.47, 6.91, 7.78], [3.14, 0.09, 9.33], [8.89, 0.06, 10.13], [3.02, 2.23, 7.21], [8.8, 5.98, 0.93], [5.11, 7.64, 4.6], [2.55, 5.42, 0.44], [9.07, 1.57, 6.25], [8.6, 8.43, 2.04], [3.64, 11.14, 6.29], [10.32, 2.64, 2.67], [9.39, 4.16, 4.81], [6.08, 1.76, 6.47], [0.61, 4.41, 4.73], [0.12, 11.1, 4.96], [6.15, 11.51, 9.44], [9.73, 4.34, 8.04], [7.7, 6.08, 3.51], [1.85, 4.74, 7.11], [6.99, 9.64, 4.0], [8.02, 1.17, 1.26], [6.07, 7.21, 1.57], [11.55, 5.86, 2.23], [9.39, 8.2, 4.75], [4.74, 0.48, 3.69], [1.51, 5.95, 9.5], [5.83, 10.77, 1.19], [0.19, 8.84, 3.12], [5.87, 8.5, 7.48], [1.59, 6.97, 4.93], [2.82, 7.48, 2.28], [8.26, 10.09, 6.55], [10.83, 7.08, 7.07], [10.25, 9.85, 0.02], [6.87, 3.71, 0.51], [0.92, 2.85, 0.72], [10.34, 6.4, 9.86], [0.33, 2.06, 7.03], [4.03, 4.44, 9.04], [9.45, 10.74, 3.28], [9.71, 3.09, 10.81], [1.08, 3.07, 9.38], [1.17, 7.88, 11.46], [0.28, 11.58, 2.16], [4.06, 8.05, 11.46], [2.85, 9.4, 4.07], [6.2, 5.35, 6.01], [3.2, 11.61, 0.94], [2.0, 2.03, 4.03], [10.33, 9.67, 8.74], [4.13, 3.56, 2.1], [3.35, 4.66, 4.68], [7.02, 3.4, 8.96], [6.06, 6.12, 10.55], [1.39, 9.32, 7.35], [8.1, 6.6, 8.01], [6.5, 3.07, 3.79]]}}, "density": {"method": "The volume that VASP's r²SCAN+rVV10 gave after the learned potential's quench.", "known_error": "It was 4% from the measured density (root mean square) in 45 oxide glasses and dense films.", "g_per_cm3": 5.61}, "thermal_conductivity": {"method": "Calculated by the harmonic theory of Allen and Feldman, in r²SCAN+rVV10 without spin, by our plane-wave PAW DFT code. That relaxed the cell's atoms again at its volume, to 0.003 eV/Å, and found its force constants by perturbation theory, at 500 eV and Γ. They were interpolated to 4×4×4 wavevectors, with the long-ranged forces of the Born charges. A mode's diffusivity sums its couplings to the others by the heat flux, and we gave that sum's delta function a Gaussian's standard deviation of 0.9 meV, which is four spacings of the lower half of the modes. The modes have Bose–Einstein statistics, and the structure is frozen at every temperature. Anharmonicity, the long free paths of sound waves, any electrons' heat and a film's interfaces are left out.", "known_error": "It usually reads low, and it failed its check on films. For about 55 bulk oxide glasses at room temperature, it gave a median 0.8 of the measured value, and 0.65 to 1.1 for eight in ten. About a quarter of those were measured as diffusivities, which we multiplied by our own heat capacities. For 19 oxide and nitride films the median was 0.8 too, but that range was 0.5 to 1.6, and it predicted the changes between one laboratory's films no better than assuming none. In–Zn and In–Ga–Zn oxides read 0.45 to 0.75, and no oxide of Hf or Zr could be checked. Other temperatures are nearly unchecked, and the cold values can be much lower still, as Si₃N₄'s was at 100 K.", "cautions": ["Some of these results are doubtful; see the notes after them."], "at_300_k_w_per_m_k": 0.732, "along_x_y_and_z_at_300_k_w_per_m_k": [0.762, 0.71, 0.725], "by_temperature_w_per_m_k": {"100 K": 0.425, "150 K": 0.557, "200 K": 0.641, "250 K": 0.696, "300 K": 0.732, "400 K": 0.775, "500 K": 0.798, "600 K": 0.812}, "notes_on_the_results": {"cautions": ["In this cell, some interpolated modes away from Γ are imaginary, and are left out."]}}, "dielectric_response": {"method": "Perturbation theory in r²SCAN+rVV10 by our DFT code, on a shifted 2×2×2 mesh, with the ions' part from the harmonic modes at Γ. One soft mode can dominate that part in a cell.", "known_error": "These weren't themselves checked against measurements. In 356 oxide cells both constants were a median 2% above those of a method in VASP, whose static constant erred by about 25% against measured oxides. That one was 1.6 to 1.8 times too high for five of nine films with much La or Zr, and only 0.4 to 0.6 of the four highest measured constants, those of Nb₂O₅, SrTa₂O₆, LaLuO₃ and a bismuth borate.", "electronic_dielectric_constant": 3.92, "static_dielectric_constant": 31.4, "mean_born_charges_e": {"Al": 2.66, "La": 4.0, "O": -2.42}}, "run_times": ["r²SCAN+rVV10 relaxation, perturbation theory with a field and Allen–Feldman sums in our DFT code (100 atoms): 641 s on 16 vCPUs (AMD EPYC)."]}